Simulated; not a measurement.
{"formula": "LiBeAs", "space_group": "P4/nmm", "property": "band gap", "method": {"name": "HSE06, without phonons or spin–orbit coupling, but for the values that name the coupling", "program": "dft", "known_error": "In our tests on 150 semiconductors to which it gave 1 to 4 eV, HSE06 missed the measured gap by 0.3 eV on average, and was up to about 1 eV too narrow in ionic ones."}, "notes": ["HSE06's band edges were sought on its k-mesh, at points where the ground state's bands lie at or near their edges, and where its own levels pointed to a narrower gap. So a place that symmetry doesn't fix is usually taken from those bands, and is only rough.", "In our tests on 16 gaps under 4 eV, HSE06 with the coupling was 0.2 eV narrower than measured on average, and it can be 1 eV narrower in an ionic crystal.", "Coordinates of k are in the reciprocal axes of the conventional cell."], "caution": "The crystal's structure or ground state is in some doubt; see the notes after the results.", "structure": {"origin_choice": 2, "cell": {"a": 3.738, "c": 6.193}, "sites": [["Li", "2c", 0.25, 0.25, 0.3494], ["Be", "2a", 0.75, 0.25, 0], ["As", "2c", 0.25, 0.25, 0.7776]], "relaxed_in": "r²SCAN", "starting_structure": "a measured one from the Crystallography Open Database"}, "values": {"band_gap_eV": 1.58, "gap_type": "indirect", "valence_top_at": "near k = (0.14, 0, 0)", "conduction_bottom_at": "Z", "least_direct_gap_eV": 1.92, "least_direct_gap_at": "near k = (0, 0, 0.11)", "band_gap_with_spin_orbit_eV": 1.49}, "ground_state": {"method": "r²SCAN", "program": "dft", "energy_above_hull_meV_per_atom": 0, "band_gap_eV": 1.42, "magnetic_order": "none"}, "notes_on_the_results": {"notes": ["The gap with spin–orbit coupling is HSE06's, less the 0.09 eV that the coupling takes from the gap in r²SCAN on this structure.", "The remaining notes are on the crystal's structure and ground state.", "Learned potentials relaxed some other structures of this formula and put them higher, and DFT didn't calculate them, so one may still be lower."]}, "run_times": {"this_property": ["HSE06 single point with band energies (6 atoms, 245 k-points, bands at 4 k-points): 9 s on 16 vCPUs (AMD EPYC).", "r²SCAN+SOC single point with band energies (6 atoms, 100 k-points, with a search for the band edges over many further k-points): 4 s on 16 vCPUs (AMD EPYC).", "Together these used 3.5 vCPU-minutes.", "Of these, the runs added for a study of the band edges with spin–orbit coupling (methods run: r²SCAN+SOC) used 64 vCPU-seconds.", "A calculation may also rest on runs that weren't added for it."]}}